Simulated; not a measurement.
{"material": "Mo₃S₄ on AlN(0001)", "family": "contacts to nitride semiconductors", "design": {"semiconductor": "AlN", "face": "(0001)", "contact": "Mo3S4"}, "name": "Mo₃S₄ on AlN(0001)", "semiconductor": "AlN", "semiconductor_face": "(0001)", "contact": "Mo3S4", "contact_structure": "relaxed from COD 1539033", "contact_space_group": "R-3", "spin": "none, so any magnetic order is left out", "terminating_element": null, "segregated_element": null, "method": "Periodic cells of alternating semiconductor and contact, each with two interfaces and its own orientation of the contact, which takes the strain. The learned potential PET-MAD chose each cell's endings and arrangement. Our DFT code then relaxed all but the semiconductor's middle in r²SCAN (PAW, 480 eV). A barrier joins r²SCAN's Fermi level to the bulk's HSE06 band edges through the electrostatic potential in that middle, with spin–orbit coupling in the valence edge. It is the named face's, and the interface energy is the mean of that face's and the opposite one's. The interface energy is against the bulk semiconductor and the strained contact, whose strain energy is the learned potential's, at the chemical potentials given, which are in the middle of any range that is left free, and against the pure element for any added atoms. That with no reservoir has each cell at the potentials that favour it least, of those that the two crystals allow. A relaxation has settled once its forces are under 0.12 eV/Å and the next step promises under 0.03 eV, or once they are under 0.35 eV/Å and two steps have gained under 0.03 eV.", "check_against_measurements": {"summary": "This method failed its comparison with measurements on such contacts. Against published electron barriers of 13 contacts on GaN and AlN, it was 1.16 eV off (root mean square), though studies of n-type and p-type layers differ by more than that among themselves. Within one study, the difference between two contacts was 1.00 eV off, which is worse than the 0.42 eV of predicting none. AlGaN₂, BN, most compounds and interface energies are unchecked. That comparison came before the search was made to favour stoichiometric faces, and a rerun of most of its cases was still worse than predicting none. The calculated gaps of GaN and AlN are 3.15 and 5.61 eV, against a measured 3.43 (Liu et al., MRS Proceedings) and 6.02 (Physical Review B 82, 075208, 2010). So these values are this method's, and aren't known to be a real contact's.", "properties": {}}, "notes": ["on this polar face the barrier is rough, as the potential's slope in the semiconductor's middle is followed in a straight line to the face", "every interface is clean and at 0 K; the search lets the outer 3 to 4 Å of each crystal mix, which for a reactive metal can take up most or all of the contact, as that may be only 11 Å thick", "the search is short and can miss the lowest arrangement, and the barriers have no image lowering or band bending", "the k-mesh is shifted to leave out the zone's centre, so states at a band's very edge aren't sampled; a negative barrier means that the Fermi level lies in the band, and its size is rough", "VASP supplied the band edges' small steps from the k-mesh to the true extrema, and the spin–orbit shift", "in choosing the cells, any more or less N than a stoichiometric face has was priced at whichever end of the semiconductor's range of chemical potentials favours it least", "the search could add or remove outer atoms, so the element that meets the contact needn't be the one that usually ends this face"], "electron_barrier_eV": 2.5, "hole_barrier_eV": 3.11, "hse06_band_gap_eV": 5.61, "interface_energy_J_per_m2": 2.11, "interface_energy_with_no_reservoir_J_per_m2": 2.33, "values_are": "means over the cells", "cells_without_a_result": 0, "barrier_standard_error_eV": 0.26, "barrier_standard_error_is": "from these cells' scatter", "chemical_potentials_against_the_elements_eV": {"Al": -1.63, "N": -1.63, "Mo": -0.92, "S": -0.69}, "cells": [{"contact_face": "(0001)", "contact_strains_percent": [0.8, 0.8], "area_angstrom2": 75.2, "formula": "Al81Mo24N81S35", "electron_barrier_eV": 2.75, "hole_barrier_eV": 2.85, "interface_energy_J_per_m2": 1.96, "rough_electron_barrier_at_the_opposite_face_eV": 2.34, "k_mesh": [4, 4, 1], "largest_force_eV_per_angstrom": 0.066, "relaxation_settled": true, "thickest_mixed_layer_angstrom": 0.0, "contact_atoms": 59, "contact_atoms_over_3.6_angstrom_from_the_semiconductors": 39, "structure_from_the_learned_potential": {"lattice_angstrom": [[9.318, 0.0, 0.0], [-4.659, 8.069, 0.0], [6.274, -3.58, 37.71]], "species": ["S", "S", "S", "S", "Mo", "Mo", "Mo", "Mo", "Mo", "Mo", "S", "S", "S", "S", "N", "N", "N", "N", "N", "N", "N", "N", "N", "Al", "Al", "Al", "Al", "Al", "Al", "Al", "Al", "Al", "N", "N", "N", "N", "N", "N", "N", "N", "N", "Al", "Al", "Al", "Al", "Al", "Al", "Al", "Al", "Al", "N", "N", "N", "N", "N", "N", "N", "N", "N", "Al", "Al", "Al", "Al", "Al", "Al", "Al", "Al", "Al", "N", "N", "N", "N", "N", "N", "N", "N", "N", "Al", "Al", "Al", "Al", "Al", "Al", "Al", "Al", "Al", "N", "N", "N", "N", "N", "N", "N", "N", "N", "Al", "Al", "Al", "Al", "Al", "Al", "Al", "Al", "Al", "N", "N", "N", "N", "N", "N", "N", "N", "N", "Al", "Al", "Al", "Al", "Al", "Al", "Al", "Al", "Al", "N", "N", "N", "N", "N", "N", "N", "N", "N", "Al", "Al", "Al", "Al", "Al", "Al", "Al", "Al", "Al", "N", "N", "N", "N", "N", "N", "N", "N", "N", "Al", "Al", "Al", "Al", "Al", "Al", "Al", "Al", "Al", "N", "N", "N", "N", "N", "N", "N", "N", "N", "Al", "Al", "Al", "Al", "Al", "Al", "Al", "Al", "Al", "S", "S", "S", "S", "S", "S", "S", "Mo", "Mo", "Mo", "Mo", "Mo", "Mo", "S", "S", "S", "S", "S", "S", "S", "S", "Mo", "Mo", "Mo", "Mo", "Mo", "Mo", "S", "S", "S", "S", "S", "S", "S", "S", "Mo", "Mo", "Mo", "Mo", "Mo", "Mo", "S", "S", "S", "S"], "cartesian_positions_angstrom": [[4.659, 2.689, -14.073], [-1.817, 7.866, -13.809], [3.066, 5.705, -13.806], [-1.248, 2.555, -13.805], [5.363, 6.645, -13.59], [7.739, 0.096, -13.591], [0.874, 1.31, -13.592], [3.851, 1.396, -12.219], [3.946, 4.032, -12.217], [6.177, 2.629, -12.215], [5.95, 0.216, -11.944], [6.148, 5.036, -11.942], [1.876, 2.8, -11.946], [-0.0, -0.006, -11.895], [4.66, 2.687, -10.405], [7.654, 2.668, -10.326], [3.145, 0.101, -10.327], [3.176, 5.29, -10.326], [1.562, 8.027, -10.214], [1.514, 2.697, -10.218], [-3.078, 5.405, -10.215], [-0.001, 5.376, -10.149], [4.658, 8.066, -10.178], [-1.474, 4.45, -9.692], [-0.067, 7.115, -9.692], [1.538, 4.564, -9.694], [-2.989, 7.236, -9.697], [3.103, 7.035, -9.696], [-0.116, 1.86, -9.698], [3.1, 1.789, -9.596], [6.216, 1.783, -9.594], [4.661, 4.486, -9.593], [3.105, 7.154, -7.809], [-3.091, 7.179, -7.81], [-0.014, 1.801, -7.811], [-1.574, 4.462, -7.772], [1.58, 4.474, -7.773], [-0.007, 7.199, -7.772], [3.107, 1.818, -7.75], [6.189, 1.779, -7.748], [4.68, 4.468, -7.748], [-0.001, 5.378, -7.237], [9.317, -0.001, -7.197], [1.537, 2.705, -7.163], [-3.084, 5.384, -7.162], [1.546, 8.046, -7.161], [7.754, 2.694, -7.159], [3.115, 0.006, -7.159], [3.106, 5.366, -7.158], [4.658, 2.688, -7.12], [-0.0, -0.001, -5.301], [-1.556, 2.684, -5.274], [-3.105, 5.386, -5.276], [3.102, 0.004, -5.274], [1.546, 2.686, -5.276], [-0.0, 5.378, -5.305], [6.217, -0.006, -5.276], [4.659, 2.689, -5.253], [3.111, 5.379, -5.273], [3.11, 7.171, -4.674], [6.214, 1.786, -4.667], [4.663, 4.487, -4.667], [-3.108, 7.176, -4.674], [-0.003, 1.789, -4.674], [-1.546, 4.486, -4.683], [-0.001, 7.163, -4.683], [3.099, 1.793, -4.667], [1.546, 4.487, -4.683], [3.106, 7.173, -2.781], [6.212, 1.793, -2.781], [4.659, 4.483, -2.781], [-3.106, 7.173, -2.781], [0.0, 1.793, -2.781], [-1.553, 4.483, -2.781], [0.0, 7.173, -2.781], [3.106, 1.793, -2.781], [1.553, 4.483, -2.781], [0.0, 0.0, -2.193], [-1.553, 2.69, -2.193], [-3.106, 5.38, -2.193], [3.106, 0.0, -2.193], [1.553, 2.69, -2.193], [0.0, 5.38, -2.193], [6.212, 0.0, -2.193], [4.659, 2.69, -2.193], [3.106, 5.38, -2.193], [0.0, 0.0, -0.294], [-1.553, 2.69, -0.294], [-3.106, 5.38, -0.294], [3.106, 0.0, -0.294], [1.553, 2.69, -0.294], [0.0, 5.38, -0.294], [6.212, 0.0, -0.294], [4.659, 2.69, -0.294], [3.106, 5.38, -0.294], [3.106, 7.173, 0.294], [6.212, 1.793, 0.294], [4.659, 4.483, 0.294], [-3.106, 7.173, 0.294], [0.0, 1.793, 0.294], [-1.553, 4.483, 0.294], [0.0, 7.173, 0.294], [3.106, 1.793, 0.294], [1.553, 4.483, 0.294], [3.106, 7.173, 2.193], [6.212, 1.793, 2.193], [4.659, 4.483, 2.193], [-3.106, 7.173, 2.193], [0.0, 1.793, 2.193], [-1.553, 4.483, 2.193], [0.0, 7.173, 2.193], [3.106, 1.793, 2.193], [1.553, 4.483, 2.193], [0.0, 0.0, 2.781], [-1.553, 2.69, 2.781], [-3.106, 5.38, 2.781], [3.106, 0.0, 2.781], [1.553, 2.69, 2.781], [0.0, 5.38, 2.781], [6.212, 0.0, 2.781], [4.659, 2.69, 2.781], [3.106, 5.38, 2.781], [-0.002, -0.001, 4.69], [-1.547, 2.688, 4.687], [-3.103, 5.379, 4.689], [3.106, 0.002, 4.689], [1.559, 2.69, 4.691], [-0.004, 5.373, 4.692], [6.207, -0.004, 4.686], [4.657, 2.696, 4.687], [3.101, 5.386, 4.692], [3.102, 7.179, 5.272], [6.212, 1.793, 5.247], [4.656, 4.492, 5.26], [-3.106, 7.173, 5.262], [0.007, 1.793, 5.264], [-1.556, 4.476, 5.273], [-0.005, 7.166, 5.262], [3.111, 1.793, 5.27], [1.552, 4.483, 5.268], [6.211, 1.793, 7.139], [4.65, 4.512, 7.168], [-3.104, 7.174, 7.17], [-0.015, 7.153, 7.171], [0.024, 1.791, 7.174], [1.553, 4.484, 7.188], [3.124, 1.793, 7.191], [-1.562, 4.464, 7.197], [3.096, 7.194, 7.195], [4.689, 2.715, 7.724], [7.765, 2.65, 7.742], [6.176, 0.018, 7.737], [-1.555, 8.062, 7.747], [6.208, 5.388, 7.746], [0.012, 0.003, 7.747], [3.096, 5.399, 7.748], [1.572, 2.69, 7.752], [-0.009, 5.365, 7.752], [4.726, 2.774, 9.612], [7.782, 2.583, 9.642], [6.111, 0.026, 9.634], [-4.626, 8.067, 9.679], [-1.566, 8.049, 9.681], [-3.112, 5.403, 9.68], [3.076, 5.425, 9.692], [1.605, 2.692, 9.696], [-0.02, 5.337, 9.695], [3.051, 7.261, 10.21], [-1.592, 4.391, 10.214], [3.215, 1.802, 10.213], [4.647, 4.53, 10.217], [0.039, 1.779, 10.242], [-0.03, 7.146, 10.242], [-3.101, 7.172, 10.256], [1.553, 4.483, 10.256], [6.184, 1.791, 10.397], [4.152, 1.6, 12.223], [7.487, 0.001, 12.254], [-2.108, 3.776, 12.272], [4.174, 4.794, 12.603], [0.605, 2.086, 12.613], [0.054, 6.537, 12.622], [-3.048, 7.168, 12.697], [2.584, 3.196, 13.354], [0.035, 4.276, 13.364], [2.242, 5.953, 13.366], [0.927, 0.464, 14.605], [5.432, 5.885, 14.603], [-1.518, 7.072, 14.606], [3.173, 1.456, 14.964], [-1.77, 4.637, 14.98], [3.451, 7.333, 14.975], [1.624, 4.464, 15.119], [6.28, 1.795, 16.299], [0.395, 1.643, 16.643], [-0.226, 6.959, 16.644], [4.684, 4.836, 16.649], [4.756, 7.249, 16.945], [2.454, 0.379, 16.944], [-2.351, 5.808, 16.946], [5.427, 0.532, 18.19], [5.616, 3.161, 18.192], [7.797, 1.678, 18.191], [3.481, 2.014, 18.491], [-1.442, 4.103, 18.494], [2.827, 7.323, 18.496], [-3.039, 7.173, 18.845], [1.616, 4.487, 19.942], [5.068, 4.319, 20.27], [-0.251, 1.579, 20.275], [0.033, 7.556, 20.275], [4.757, 1.895, 20.571], [7.126, 3.06, 20.571], [6.952, 0.421, 20.573], [0.758, 3.208, 21.818], [0.943, 5.871, 21.818], [3.151, 4.374, 21.818], [-1.195, 4.736, 22.077], [3.248, 6.793, 22.077], [2.806, 1.918, 22.08], [6.279, 1.793, 22.466]]}, "structure_relaxed_in_r2scan": {"lattice_angstrom": [[9.318, 0.0, 0.0], [-4.659, 8.069, 0.0], [6.298, -3.571, 37.779]], "species": ["S", "S", "S", "S", "Mo", "Mo", "Mo", "Mo", "Mo", "Mo", "S", "S", "S", "S", "N", "N", "N", "N", "N", "N", "N", "N", "N", "Al", "Al", "Al", "Al", "Al", "Al", "Al", "Al", "Al", "N", "N", "N", "N", "N", "N", "N", "N", "N", "Al", "Al", "Al", "Al", "Al", "Al", "Al", "Al", "Al", "N", "N", "N", "N", "N", "N", "N", "N", "N", "Al", "Al", "Al", "Al", "Al", "Al", "Al", "Al", "Al", "N", "N", "N", "N", "N", "N", "N", "N", "N", "Al", "Al", "Al", "Al", "Al", "Al", "Al", "Al", "Al", "N", "N", "N", "N", "N", "N", "N", "N", "N", "Al", "Al", "Al", "Al", "Al", "Al", "Al", "Al", "Al", "N", "N", "N", "N", "N", "N", "N", "N", "N", "Al", "Al", "Al", "Al", "Al", "Al", "Al", "Al", "Al", "N", "N", "N", "N", "N", "N", "N", "N", "N", "Al", "Al", "Al", "Al", "Al", "Al", "Al", "Al", "Al", "N", "N", "N", "N", "N", "N", "N", "N", "N", "Al", "Al", "Al", "Al", "Al", "Al", "Al", "Al", "Al", "N", "N", "N", "N", "N", "N", "N", "N", "N", "Al", "Al", "Al", "Al", "Al", "Al", "Al", "Al", "Al", "S", "S", "S", "S", "S", "S", "S", "Mo", "Mo", "Mo", "Mo", "Mo", "Mo", "S", "S", "S", "S", "S", "S", "S", "S", "Mo", "Mo", "Mo", "Mo", "Mo", "Mo", "S", "S", "S", "S", "S", "S", "S", "S", "Mo", "Mo", "Mo", "Mo", "Mo", "Mo", "S", "S", "S", "S"], "cartesian_positions_angstrom": [[4.661, 2.691, -14.069], [-1.809, 7.883, -13.802], [3.063, 5.688, -13.799], [-1.268, 2.566, -13.8], [5.407, 6.654, -13.575], [7.715, 0.051, -13.578], [0.842, 1.361, -13.579], [3.804, 1.404, -12.226], [3.972, 4.07, -12.223], [6.202, 2.599, -12.223], [5.932, 0.259, -11.952], [6.133, 5.014, -11.952], [1.912, 2.804, -11.954], [-0.002, 0.002, -11.911], [4.66, 2.689, -10.314], [7.659, 2.666, -10.292], [3.138, 0.104, -10.292], [3.181, 5.299, -10.292], [1.544, 8.039, -10.206], [1.53, 2.713, -10.206], [-3.076, 5.388, -10.204], [0.0, 5.38, -10.114], [4.658, 8.07, -10.165], [-1.476, 4.444, -9.702], [-0.073, 7.127, -9.703], [1.549, 4.569, -9.703], [-3.0, 7.228, -9.707], [3.1, 7.053, -9.707], [-0.1, 1.858, -9.707], [3.102, 1.799, -9.585], [6.209, 1.787, -9.585], [4.666, 4.483, -9.584], [3.1, 7.162, -7.801], [-3.094, 7.173, -7.8], [-0.006, 1.803, -7.801], [-1.573, 4.463, -7.762], [1.581, 4.476, -7.763], [-0.007, 7.2, -7.763], [3.104, 1.816, -7.724], [6.193, 1.78, -7.724], [4.68, 4.473, -7.723], [0.0, 5.38, -7.249], [9.318, 0.0, -7.202], [1.539, 2.708, -7.16], [-3.083, 5.383, -7.16], [1.545, 8.048, -7.16], [7.759, 2.693, -7.165], [3.112, 0.004, -7.165], [3.106, 5.373, -7.165], [4.659, 2.69, -7.119], [-0.0, 0.0, -5.295], [-1.554, 2.685, -5.269], [-3.103, 5.387, -5.267], [3.102, 0.003, -5.269], [1.545, 2.689, -5.267], [0.0, 5.38, -5.302], [6.216, -0.006, -5.267], [4.659, 2.69, -5.243], [3.11, 5.382, -5.269], [3.11, 7.172, -4.678], [6.215, 1.787, -4.673], [4.662, 4.489, -4.673], [-3.107, 7.176, -4.678], [-0.003, 1.79, -4.678], [-1.544, 4.486, -4.688], [-0.002, 7.163, -4.688], [3.099, 1.793, -4.673], [1.546, 4.489, -4.688], [3.106, 7.173, -2.781], [6.212, 1.793, -2.781], [4.659, 4.483, -2.781], [-3.106, 7.173, -2.781], [0.0, 1.793, -2.781], [-1.553, 4.483, -2.781], [0.0, 7.173, -2.781], [3.106, 1.793, -2.781], [1.553, 4.483, -2.781], [0.0, 0.0, -2.193], [-1.553, 2.69, -2.193], [-3.106, 5.38, -2.193], [3.106, 0.0, -2.193], [1.553, 2.69, -2.193], [0.0, 5.38, -2.193], [6.212, 0.0, -2.193], [4.659, 2.69, -2.193], [3.106, 5.38, -2.193], [0.0, 0.0, -0.294], [-1.553, 2.69, -0.294], [-3.106, 5.38, -0.294], [3.106, 0.0, -0.294], [1.553, 2.69, -0.294], [0.0, 5.38, -0.294], [6.212, 0.0, -0.294], [4.659, 2.69, -0.294], [3.106, 5.38, -0.294], [3.106, 7.173, 0.294], [6.212, 1.793, 0.294], [4.659, 4.483, 0.294], [-3.106, 7.173, 0.294], [0.0, 1.793, 0.294], [-1.553, 4.483, 0.294], [0.0, 7.173, 0.294], [3.106, 1.793, 0.294], [1.553, 4.483, 0.294], [3.106, 7.173, 2.193], [6.212, 1.793, 2.193], [4.659, 4.483, 2.193], [-3.106, 7.173, 2.193], [0.0, 1.793, 2.193], [-1.553, 4.483, 2.193], [0.0, 7.173, 2.193], [3.106, 1.793, 2.193], [1.553, 4.483, 2.193], [0.0, 0.0, 2.781], [-1.553, 2.69, 2.781], [-3.106, 5.38, 2.781], [3.106, 0.0, 2.781], [1.553, 2.69, 2.781], [0.0, 5.38, 2.781], [6.212, 0.0, 2.781], [4.659, 2.69, 2.781], [3.106, 5.38, 2.781], [-0.002, -0.001, 4.68], [-1.546, 2.688, 4.677], [-3.102, 5.378, 4.679], [3.106, 0.002, 4.679], [1.56, 2.691, 4.682], [-0.002, 5.372, 4.682], [6.207, -0.006, 4.676], [4.656, 2.696, 4.677], [3.1, 5.386, 4.682], [3.102, 7.177, 5.281], [6.212, 1.793, 5.249], [4.654, 4.493, 5.265], [-3.106, 7.173, 5.265], [0.01, 1.793, 5.269], [-1.554, 4.477, 5.281], [-0.005, 7.164, 5.268], [3.11, 1.794, 5.279], [1.553, 4.482, 5.279], [6.21, 1.792, 7.123], [4.647, 4.512, 7.158], [-3.105, 7.172, 7.158], [-0.015, 7.149, 7.163], [0.027, 1.792, 7.164], [1.553, 4.481, 7.187], [3.122, 1.792, 7.188], [-1.559, 4.465, 7.193], [3.096, 7.189, 7.192], [4.693, 2.715, 7.735], [7.764, 2.643, 7.75], [6.172, 0.021, 7.749], [-1.554, 8.056, 7.758], [6.204, 5.387, 7.756], [0.013, 0.004, 7.758], [3.095, 5.393, 7.778], [1.569, 2.691, 7.784], [-0.004, 5.364, 7.782], [4.728, 2.774, 9.599], [7.785, 2.58, 9.622], [6.109, 0.026, 9.621], [-4.625, 8.065, 9.664], [-1.568, 8.043, 9.667], [-3.114, 5.402, 9.665], [3.082, 5.42, 9.703], [1.6, 2.686, 9.712], [-0.017, 5.34, 9.707], [3.052, 7.26, 10.204], [-1.592, 4.388, 10.204], [3.218, 1.796, 10.206], [4.656, 4.52, 10.243], [0.028, 1.773, 10.266], [-0.026, 7.154, 10.271], [-3.102, 7.169, 10.263], [1.556, 4.48, 10.325], [6.188, 1.792, 10.447], [4.169, 1.588, 12.198], [7.489, -0.002, 12.237], [-2.116, 3.756, 12.242], [4.181, 4.755, 12.638], [0.574, 2.088, 12.653], [0.066, 6.545, 12.659], [-3.057, 7.155, 12.709], [2.559, 3.186, 13.39], [0.038, 4.282, 13.402], [2.246, 5.917, 13.397], [0.907, 0.454, 14.62], [5.434, 5.868, 14.624], [-1.515, 7.081, 14.616], [3.178, 1.448, 14.976], [-1.787, 4.63, 14.996], [3.442, 7.325, 14.988], [1.619, 4.461, 15.152], [6.281, 1.778, 16.372], [0.393, 1.601, 16.69], [-0.269, 6.968, 16.69], [4.706, 4.842, 16.695], [4.716, 7.252, 16.994], [2.464, 0.404, 16.99], [-2.357, 5.792, 16.99], [5.412, 0.497, 18.215], [5.604, 3.169, 18.245], [7.826, 1.689, 18.23], [3.488, 2.004, 18.532], [-1.445, 4.108, 18.542], [2.816, 7.333, 18.537], [-3.053, 7.184, 18.861], [1.63, 4.496, 20.073], [5.056, 4.332, 20.313], [-0.233, 1.618, 20.315], [0.049, 7.534, 20.308], [4.75, 1.905, 20.609], [7.137, 3.079, 20.623], [6.946, 0.444, 20.601], [0.777, 3.181, 21.914], [0.924, 5.892, 21.918], [3.195, 4.415, 21.916], [-1.176, 4.723, 22.131], [3.228, 6.828, 22.128], [2.841, 1.958, 22.13], [6.277, 1.814, 22.484]]}}, {"contact_face": "(02-21)", "contact_strains_percent": [3.8, 0.8], "area_angstrom2": 75.2, "formula": "Al81Mo18N81S27", "electron_barrier_eV": 2.24, "hole_barrier_eV": 3.37, "interface_energy_J_per_m2": 2.26, "rough_electron_barrier_at_the_opposite_face_eV": 3.42, "k_mesh": [4, 4, 1], "largest_force_eV_per_angstrom": 0.11, "relaxation_settled": true, "thickest_mixed_layer_angstrom": 0.0, "contact_atoms": 45, "contact_atoms_over_3.6_angstrom_from_the_semiconductors": 28, "structure_from_the_learned_potential": {"lattice_angstrom": [[9.318, 0.0, 0.0], [-4.659, 8.069, 0.0], [-1.369, -3.632, 34.758]], "species": ["Mo", "Mo", "S", "Mo", "S", "S", "S", "S", "S", "Mo", "Mo", "Mo", "S", "S", "Mo", "N", "N", "N", "N", "N", "N", "N", "N", "N", "Al", "Al", "Al", "Al", "Al", "Al", "Al", "Al", "Al", "N", "N", "N", "N", "N", "N", "N", "N", "N", "Al", "Al", "Al", "Al", "Al", "Al", "Al", "Al", "Al", "N", "N", "N", "N", "N", "N", "N", "N", "N", "Al", "Al", "Al", "Al", "Al", "Al", "Al", "Al", "Al", "N", "N", "N", "N", "N", "N", "N", "N", "N", "Al", "Al", "Al", "Al", "Al", "Al", "Al", "Al", "Al", "N", "N", "N", "N", "N", "N", "N", "N", "N", "Al", "Al", "Al", "Al", "Al", "Al", "Al", "Al", "Al", "N", "N", "N", "N", "N", "N", "N", "N", "N", "Al", "Al", "Al", "Al", "Al", "Al", "Al", "Al", "Al", "N", "N", "N", "N", "N", "N", "N", "N", "N", "Al", "Al", "Al", "Al", "Al", "Al", "Al", "Al", "Al", "N", "N", "N", "N", "N", "N", "N", "N", "N", "Al", "Al", "Al", "Al", "Al", "Al", "Al", "Al", "Al", "N", "N", "N", "N", "N", "N", "N", "N", "N", "Al", "Al", "Al", "Al", "Al", "Al", "Al", "Al", "Al", "S", "S", "S", "S", "S", "S", "Mo", "Mo", "S", "Mo", "S", "Mo", "S", "Mo", "S", "S", "Mo", "Mo", "S", "S", "Mo", "S", "S", "Mo", "S", "S", "Mo", "Mo", "S", "S"], "cartesian_positions_angstrom": [[3.446, 0.929, -15.006], [4.277, 3.475, -14.6], [0.294, 7.19, -14.414], [5.778, 1.317, -13.906], [-2.848, 7.534, -13.775], [6.582, 3.81, -13.761], [0.378, 2.206, -13.274], [3.949, 5.636, -13.0], [3.727, 1.997, -12.758], [8.972, 0.007, -12.726], [-3.16, 5.73, -12.326], [7.78, 2.62, -12.15], [-0.635, 5.064, -11.991], [6.769, 0.47, -11.916], [1.803, 0.894, -11.74], [0.059, 0.02, -10.374], [-0.072, 5.346, -10.309], [6.179, 5.429, -10.307], [6.262, 0.044, -10.3], [1.591, 2.52, -10.267], [3.062, 0.043, -10.238], [-1.529, 2.696, -10.143], [3.064, 5.365, -10.11], [4.704, 2.705, -10.064], [1.584, 4.39, -9.791], [-0.038, 7.197, -9.787], [3.165, 7.106, -9.693], [4.59, 4.468, -9.685], [-1.625, 4.491, -9.623], [-3.103, 7.167, -9.609], [0.023, 1.774, -9.599], [6.186, 1.855, -9.567], [3.207, 1.838, -9.562], [0.019, 7.17, -7.871], [1.504, 4.443, -7.833], [3.116, 7.206, -7.796], [-1.577, 4.494, -7.759], [-3.111, 7.174, -7.752], [-0.002, 1.778, -7.739], [4.679, 4.506, -7.744], [6.238, 1.777, -7.704], [3.109, 1.787, -7.693], [3.084, 5.371, -7.266], [0.004, 5.376, -7.202], [4.672, 2.71, -7.177], [-1.535, 8.062, -7.174], [1.561, 8.057, -7.167], [1.551, 2.688, -7.157], [-1.546, 2.692, -7.138], [4.65, 8.064, -7.137], [6.194, 5.383, -7.134], [-0.001, -0.004, -5.258], [-1.546, 2.694, -5.257], [-3.104, 5.384, -5.253], [3.115, -0.012, -5.279], [1.55, 2.69, -5.265], [-0.001, 5.384, -5.298], [6.207, -0.011, -5.276], [4.664, 2.693, -5.27], [3.092, 5.379, -5.318], [3.101, 7.158, -4.683], [6.209, 1.792, -4.681], [4.645, 4.486, -4.691], [-3.101, 7.174, -4.67], [0.003, 1.794, -4.668], [-1.55, 4.488, -4.674], [0.001, 7.166, -4.673], [3.112, 1.793, -4.688], [1.554, 4.487, -4.688], [3.106, 7.173, -2.781], [6.212, 1.793, -2.781], [4.659, 4.483, -2.781], [-3.106, 7.173, -2.781], [0.0, 1.793, -2.781], [-1.553, 4.483, -2.781], [0.0, 7.173, -2.781], [3.106, 1.793, -2.781], [1.553, 4.483, -2.781], [0.0, 0.0, -2.193], [-1.553, 2.69, -2.193], [-3.106, 5.38, -2.193], [3.106, 0.0, -2.193], [1.553, 2.69, -2.193], [0.0, 5.38, -2.193], [6.212, 0.0, -2.193], [4.659, 2.69, -2.193], [3.106, 5.38, -2.193], [0.0, 0.0, -0.294], [-1.553, 2.69, -0.294], [-3.106, 5.38, -0.294], [3.106, 0.0, -0.294], [1.553, 2.69, -0.294], [0.0, 5.38, -0.294], [6.212, 0.0, -0.294], [4.659, 2.69, -0.294], [3.106, 5.38, -0.294], [3.106, 7.173, 0.294], [6.212, 1.793, 0.294], [4.659, 4.483, 0.294], [-3.106, 7.173, 0.294], [0.0, 1.793, 0.294], [-1.553, 4.483, 0.294], [0.0, 7.173, 0.294], [3.106, 1.793, 0.294], [1.553, 4.483, 0.294], [3.106, 7.173, 2.193], [6.212, 1.793, 2.193], [4.659, 4.483, 2.193], [-3.106, 7.173, 2.193], [0.0, 1.793, 2.193], [-1.553, 4.483, 2.193], [0.0, 7.173, 2.193], [3.106, 1.793, 2.193], [1.553, 4.483, 2.193], [0.0, 0.0, 2.781], [-1.553, 2.69, 2.781], [-3.106, 5.38, 2.781], [3.106, 0.0, 2.781], [1.553, 2.69, 2.781], [0.0, 5.38, 2.781], [6.212, 0.0, 2.781], [4.659, 2.69, 2.781], [3.106, 5.38, 2.781], [-0.008, -0.004, 4.702], [-1.551, 2.681, 4.694], [-3.107, 5.38, 4.679], [3.104, 0.003, 4.692], [1.55, 2.688, 4.689], [0.0, 5.379, 4.689], [6.218, 0.005, 4.701], [4.666, 2.689, 4.691], [3.1, 5.391, 4.702], [3.101, 7.18, 5.288], [6.217, 1.795, 5.28], [4.658, 4.487, 5.245], [-3.11, 7.168, 5.252], [0.001, 1.788, 5.27], [-1.558, 4.477, 5.247], [0.004, 7.175, 5.249], [3.108, 1.802, 5.254], [1.55, 4.479, 5.258], [-1.563, 4.472, 7.143], [4.65, 4.495, 7.143], [3.114, 1.817, 7.163], [1.551, 4.472, 7.175], [-3.109, 7.161, 7.16], [0.005, 7.177, 7.153], [0.013, 1.777, 7.199], [3.092, 7.188, 7.273], [6.221, 1.801, 7.222], [-0.022, 5.376, 7.702], [3.105, 0.009, 7.68], [3.105, 5.356, 7.726], [6.208, 5.362, 7.728], [4.662, 2.726, 7.734], [1.559, 2.683, 7.741], [-1.525, 2.706, 7.771], [-4.624, 8.061, 7.767], [1.505, 8.085, 7.782], [-0.029, 5.367, 9.57], [3.101, 0.046, 9.549], [6.176, 5.344, 9.62], [3.083, 5.368, 9.674], [4.662, 2.766, 9.654], [-1.472, 2.703, 9.69], [1.572, 2.668, 9.715], [-4.615, 8.016, 9.772], [1.483, 8.081, 9.819], [1.496, 4.495, 10.154], [3.166, 1.789, 10.141], [6.225, 1.877, 10.228], [4.654, 4.552, 10.312], [0.029, 1.761, 10.264], [-0.152, 7.103, 10.278], [-2.972, 7.096, 10.266], [-1.584, 4.567, 10.368], [3.078, 7.166, 10.028], [-1.584, 6.391, 11.996], [6.51, 2.959, 12.193], [1.099, 4.841, 12.342], [4.581, 5.387, 12.674], [3.604, 1.426, 12.402], [0.238, 1.232, 12.67], [1.962, 2.956, 13.114], [4.499, 3.246, 13.588], [1.986, 7.598, 13.433], [7.495, 1.695, 14.095], [-0.931, 3.845, 14.76], [8.866, -0.526, 14.433], [2.63, 3.448, 15.172], [0.541, 1.954, 15.224], [5.456, 1.979, 15.445], [1.717, -0.19, 15.518], [6.722, -0.157, 15.871], [-1.737, 2.512, 16.554], [0.165, 6.301, 16.523], [3.62, 6.109, 16.26], [-0.24, 0.167, 17.042], [-2.702, 4.624, 17.436], [0.476, 2.47, 17.578], [-1.922, 6.974, 17.652], [3.58, 1.106, 18.21], [7.001, 0.756, 18.169], [-0.402, 4.74, 18.391], [5.105, -0.742, 18.714], [-3.869, 7.342, 19.128], [1.725, 5.257, 19.448]]}, "structure_relaxed_in_r2scan": {"lattice_angstrom": [[9.318, 0.0, 0.0], [-4.659, 8.069, 0.0], [-1.5, -3.295, 34.882]], "species": ["Mo", "Mo", "S", "Mo", "S", "S", "S", "S", "S", "Mo", "Mo", "Mo", "S", "S", "Mo", "N", "N", "N", "N", "N", "N", "N", "N", "N", "Al", "Al", "Al", "Al", "Al", "Al", "Al", "Al", "Al", "N", "N", "N", "N", "N", "N", "N", "N", "N", "Al", "Al", "Al", "Al", "Al", "Al", "Al", "Al", "Al", "N", "N", "N", "N", "N", "N", "N", "N", "N", "Al", "Al", "Al", "Al", "Al", "Al", "Al", "Al", "Al", "N", "N", "N", "N", "N", "N", "N", "N", "N", "Al", "Al", "Al", "Al", "Al", "Al", "Al", "Al", "Al", "N", "N", "N", "N", "N", "N", "N", "N", "N", "Al", "Al", "Al", "Al", "Al", "Al", "Al", "Al", "Al", "N", "N", "N", "N", "N", "N", "N", "N", "N", "Al", "Al", "Al", "Al", "Al", "Al", "Al", "Al", "Al", "N", "N", "N", "N", "N", "N", "N", "N", "N", "Al", "Al", "Al", "Al", "Al", "Al", "Al", "Al", "Al", "N", "N", "N", "N", "N", "N", "N", "N", "N", "Al", "Al", "Al", "Al", "Al", "Al", "Al", "Al", "Al", "N", "N", "N", "N", "N", "N", "N", "N", "N", "Al", "Al", "Al", "Al", "Al", "Al", "Al", "Al", "Al", "S", "S", "S", "S", "S", "S", "Mo", "Mo", "S", "Mo", "S", "Mo", "S", "Mo", "S", "S", "Mo", "Mo", "S", "S", "Mo", "S", "S", "Mo", "S", "S", "Mo", "Mo", "S", "S"], "cartesian_positions_angstrom": [[3.534, 0.967, -15.124], [4.28, 3.514, -14.684], [0.388, 7.206, -14.481], [5.77, 1.315, -13.833], [-2.802, 7.547, -13.771], [6.555, 3.845, -13.697], [0.412, 2.172, -13.26], [3.925, 5.629, -13.134], [3.684, 1.999, -12.858], [8.954, -0.01, -12.756], [-3.262, 5.777, -12.299], [7.808, 2.633, -12.172], [-0.64, 5.085, -12.007], [6.784, 0.457, -11.898], [1.777, 0.814, -11.736], [0.065, 0.022, -10.341], [-0.083, 5.347, -10.32], [6.169, 5.421, -10.266], [6.28, 0.054, -10.268], [1.589, 2.531, -10.241], [3.059, 0.053, -10.206], [-1.531, 2.699, -10.146], [3.067, 5.367, -10.069], [4.71, 2.707, -10.048], [1.585, 4.389, -9.794], [-0.039, 7.204, -9.785], [3.18, 7.107, -9.685], [4.591, 4.469, -9.673], [-1.629, 4.495, -9.618], [-3.099, 7.158, -9.601], [0.027, 1.781, -9.595], [6.194, 1.858, -9.56], [3.2, 1.846, -9.571], [0.019, 7.173, -7.858], [1.499, 4.443, -7.817], [3.12, 7.21, -7.775], [-1.576, 4.493, -7.743], [-3.108, 7.178, -7.726], [-0.004, 1.779, -7.72], [4.678, 4.504, -7.719], [6.24, 1.779, -7.688], [3.109, 1.791, -7.681], [3.081, 5.373, -7.281], [0.004, 5.378, -7.201], [4.671, 2.709, -7.178], [-1.534, 8.067, -7.176], [1.564, 8.058, -7.167], [1.551, 2.689, -7.158], [-1.544, 2.692, -7.135], [4.653, 8.066, -7.133], [6.193, 5.385, -7.132], [0.0, -0.002, -5.246], [-1.547, 2.696, -5.249], [-3.104, 5.384, -5.245], [3.115, -0.011, -5.27], [1.549, 2.691, -5.255], [-0.003, 5.385, -5.291], [6.208, -0.009, -5.268], [4.666, 2.694, -5.26], [3.093, 5.38, -5.312], [3.101, 7.157, -4.69], [6.21, 1.793, -4.686], [4.645, 4.487, -4.698], [-3.1, 7.174, -4.676], [0.002, 1.795, -4.673], [-1.551, 4.489, -4.678], [0.002, 7.168, -4.678], [3.113, 1.795, -4.696], [1.555, 4.489, -4.696], [3.106, 7.173, -2.781], [6.212, 1.793, -2.781], [4.659, 4.483, -2.781], [-3.106, 7.173, -2.781], [0.0, 1.793, -2.781], [-1.553, 4.483, -2.781], [0.0, 7.173, -2.781], [3.106, 1.793, -2.781], [1.553, 4.483, -2.781], [0.0, 0.0, -2.193], [-1.553, 2.69, -2.193], [-3.106, 5.38, -2.193], [3.106, 0.0, -2.193], [1.553, 2.69, -2.193], [0.0, 5.38, -2.193], [6.212, 0.0, -2.193], [4.659, 2.69, -2.193], [3.106, 5.38, -2.193], [0.0, 0.0, -0.294], [-1.553, 2.69, -0.294], [-3.106, 5.38, -0.294], [3.106, 0.0, -0.294], [1.553, 2.69, -0.294], [0.0, 5.38, -0.294], [6.212, 0.0, -0.294], [4.659, 2.69, -0.294], [3.106, 5.38, -0.294], [3.106, 7.173, 0.294], [6.212, 1.793, 0.294], [4.659, 4.483, 0.294], [-3.106, 7.173, 0.294], [0.0, 1.793, 0.294], [-1.553, 4.483, 0.294], [0.0, 7.173, 0.294], [3.106, 1.793, 0.294], [1.553, 4.483, 0.294], [3.106, 7.173, 2.193], [6.212, 1.793, 2.193], [4.659, 4.483, 2.193], [-3.106, 7.173, 2.193], [0.0, 1.793, 2.193], [-1.553, 4.483, 2.193], [0.0, 7.173, 2.193], [3.106, 1.793, 2.193], [1.553, 4.483, 2.193], [0.0, 0.0, 2.781], [-1.553, 2.69, 2.781], [-3.106, 5.38, 2.781], [3.106, 0.0, 2.781], [1.553, 2.69, 2.781], [0.0, 5.38, 2.781], [6.212, 0.0, 2.781], [4.659, 2.69, 2.781], [3.106, 5.38, 2.781], [-0.006, -0.005, 4.69], [-1.55, 2.68, 4.69], [-3.106, 5.381, 4.673], [3.107, 0.0, 4.687], [1.548, 2.687, 4.682], [0.0, 5.381, 4.683], [6.218, 0.003, 4.691], [4.669, 2.687, 4.686], [3.101, 5.389, 4.691], [3.102, 7.18, 5.294], [6.218, 1.789, 5.291], [4.659, 4.486, 5.249], [-3.11, 7.171, 5.263], [0.002, 1.784, 5.28], [-1.556, 4.477, 5.251], [0.008, 7.177, 5.263], [3.108, 1.8, 5.256], [1.55, 4.478, 5.262], [-1.562, 4.47, 7.136], [4.654, 4.491, 7.135], [3.113, 1.816, 7.15], [1.548, 4.47, 7.165], [-3.109, 7.169, 7.162], [0.014, 7.184, 7.164], [0.012, 1.771, 7.199], [3.097, 7.187, 7.236], [6.223, 1.79, 7.222], [-0.023, 5.377, 7.714], [3.107, 0.014, 7.707], [3.107, 5.364, 7.729], [6.21, 5.366, 7.736], [4.661, 2.72, 7.745], [1.559, 2.68, 7.756], [-1.525, 2.705, 7.785], [-4.636, 8.052, 7.806], [1.532, 8.072, 7.828], [-0.034, 5.368, 9.57], [3.101, 0.057, 9.563], [6.182, 5.356, 9.602], [3.088, 5.354, 9.629], [4.661, 2.761, 9.64], [-1.474, 2.708, 9.683], [1.566, 2.671, 9.7], [-4.62, 8.012, 9.782], [1.524, 8.066, 9.861], [1.502, 4.499, 10.138], [3.163, 1.801, 10.171], [6.225, 1.886, 10.241], [4.665, 4.554, 10.307], [0.022, 1.765, 10.28], [-0.144, 7.108, 10.305], [-2.978, 7.096, 10.305], [-1.593, 4.577, 10.392], [3.114, 7.108, 10.209], [-1.564, 6.442, 12.012], [6.446, 3.139, 12.134], [1.13, 4.944, 12.301], [4.441, 5.638, 12.531], [3.565, 1.566, 12.463], [0.144, 1.412, 12.673], [1.948, 3.099, 13.203], [4.498, 3.445, 13.584], [1.814, 7.847, 13.62], [7.408, 1.978, 14.07], [-0.925, 4.128, 14.726], [8.781, -0.226, 14.496], [2.675, 3.896, 15.128], [0.463, 2.208, 15.188], [5.411, 2.314, 15.443], [1.634, 0.107, 15.584], [6.578, 0.068, 16.005], [-1.761, 2.831, 16.524], [0.151, 6.61, 16.677], [3.497, 6.437, 16.34], [-0.327, 0.532, 17.064], [-2.729, 4.949, 17.464], [0.475, 2.844, 17.534], [-1.952, 7.29, 17.697], [3.495, 1.417, 18.259], [6.858, 1.133, 18.166], [-0.453, 5.074, 18.46], [5.032, -0.391, 18.922], [-3.941, 7.703, 19.119], [1.619, 5.565, 19.615]]}}], "notes_on_the_results": {"notes": ["the search could add or remove atoms at the chemical potentials given, as if from a reservoir, and the interface energy includes what that gained; had the two crystals been their only source, with pure elements left over, the same cells would give 2.33 J/m², or less if those elements reacted in turn"]}, "run_times": ["structure search with the learned potential PET-MAD, 2 runs (207 to 221 atoms): 838 to 1,316 s each on 16 vCPUs (AMD EPYC).", "r²SCAN relaxation in our DFT code, 2 runs (207 to 221 atoms): 273 to 469 s each on 16 vCPUs (AMD EPYC).", "r²SCAN single point in our DFT code (221 atoms): 1,166 s on 16 vCPUs (Intel Xeon).", "r²SCAN single point in our DFT code (207 atoms): 264 s on 16 vCPUs (AMD EPYC)."]}